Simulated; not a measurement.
{"formula": "NaBeInF4", "space_group": "P2_1/m", "property": "Bader charges", "method": {"name": "r²SCAN+rVV10, with Bader's analysis of the density", "program": "our DFT code", "known_error": "In our tests on over 100 crystals, our DFT code's and VASP's mean charges of an element differed by 0.01 e in the median, and by about 0.3 e at most, in perchlorates, where our DFT code's match a calculation with all the electrons."}, "notes": ["A Bader charge is not an oxidation state: in a salt it's usually smaller, and in an alloy it also counts how the atoms share the space.", "Our own script averages the atoms' charges, and gives any maximum of the density on a bond between two like atoms of a non-metal or metalloid to those atoms.", "The remaining notes are on the crystal's structure and ground state.", "The gap of a halide in r²SCAN+rVV10 is typically 25 to 35% too narrow, by our tests."], "values": {"mean_charges_e": {"Na": 0.9, "Be": 1.78, "In": 0.91, "F": -0.9}, "mean_basin_volumes_Å3": {"Na": 7.6, "Be": 1.3, "In": 30.0, "F": 15.2}}, "structure": {"cell": {"a": 5.068, "b": 5.25, "c": 7.618, "beta": 100.21}, "sites": [["Na", "2e", 0.2102, 0.25, 0.474], ["Be", "2e", 0.6812, 0.25, 0.3275], ["In", "2e", 0.8596, 0.25, 0.8557], ["F", "2e", 0.3959, 0.25, 0.2267], ["F", "2e", 0.6646, 0.25, 0.5362], ["F", "4f", 0.1473, 0.513, 0.6975]], "relaxed_in": "r²SCAN+rVV10", "starting_structure": "a calculated one from the Alexandria database"}, "ground_state": {"method": "r²SCAN+rVV10", "program": "our DFT code", "energy_above_hull_meV_per_atom": 45, "magnetic_order": "none"}, "run_times": {"this_property": ["Our DFT code, r²SCAN+rVV10 single point with Bader charges (14 atoms, 200 k-points): 16 s on 16 vCPUs (Intel Xeon)."]}}